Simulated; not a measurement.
{"formula": "Rb2Sc4O7", "space_group": "P-31m", "property": "Bader charges", "method": {"name": "r²SCAN, with Bader's analysis of the density", "program": "our DFT code", "known_error": "In our tests on over 100 crystals, our DFT code's and VASP's mean charges of an element differed by 0.01 e in the median, and by about 0.3 e at most, in perchlorates, where our DFT code's match a calculation with all the electrons."}, "notes": ["Sites are numbered by element in the order of the structure's list, and are given only where an element's atoms differ by 0.05 e or more.", "A Bader charge is not an oxidation state: in a salt it's usually smaller, and in an alloy it also counts how the atoms share the space.", "Our own script averages the atoms' charges, and gives any maximum of the density on a bond between two like atoms of a non-metal or metalloid to those atoms.", "The remaining notes are on the crystal's structure and ground state.", "The gap in r²SCAN is typically 20 to 30% too narrow, by our tests."], "values": {"mean_charges_e": {"Rb": 0.83, "Sc": 2.05, "O": -1.41}, "charges_of_unlike_sites_e": {"Sc1": 2.1, "Sc2": 2.0}, "mean_basin_volumes_Å3": {"Rb": 22.2, "Sc": 9.1, "O": 15.6}}, "structure": {"cell": {"a": 5.51, "c": 7.219}, "sites": [["Rb", "2c", "1/3", "2/3", 0], ["Sc", "2d", "1/3", "2/3", 0.5], ["Sc", "2e", 0, 0, 0.2717], ["O", "1a", 0, 0, 0], ["O", "6k", 0.352, 0, 0.3389]], "relaxed_in": "r²SCAN", "starting_structure": "a calculated one from the Open Quantum Materials Database"}, "ground_state": {"method": "r²SCAN", "program": "our DFT code", "energy_above_hull_meV_per_atom": 31, "magnetic_order": "none"}, "run_times": {"this_property": ["Our DFT code, r²SCAN single point with Bader charges (13 atoms, 245 k-points): 17 s on 4 vCPUs (Intel Xeon)."]}}